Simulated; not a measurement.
{"formula": "Ba5B4O10F2", "space_group": "C2/c", "property": "effective masses", "method": {"name": "r²SCAN without spin–orbit coupling or phonons, as the bare bands' conductivity masses, averaged over each edge's carriers at 300 K", "program": "The DFT code and BoltzTraP2 26.3.1", "known_error": "We have no test on bands as narrow as its holes', whose masses depend strongly on the functional, and whose real carriers often hop as small polarons, while in our tests the electrons' masses of 12 semiconductors were 8% off HSE06's."}, "notes": ["A carrier's mass is the harmonic mean over directions.", "The distance to the next band is the least at one k-point, among the states within 0.1 eV of the edge.", "A density-of-states mass gives the effective density of states at 300 K, and can lie under the conductivity mass where a band isn't parabolic.", "Values are capped at 50 mₑ. A heavier mass is only rough, and the interpolation's noise can make it far too light.", "Coordinates of k are in the reciprocal axes of the conventional cell.", "The remaining notes are on the crystal's structure and ground state.", "The gap in r²SCAN is typically 20 to 30% too narrow, by our tests."], "values": {"electron_mass_mₑ": 1.1, "electron_masses_by_direction_mₑ": {"at 22° from c": 0.71, "at 4° from [101]": 0.87, "along b": 3.3}, "electron_density_of_states_mass_mₑ": 1.0, "effective_density_of_conduction_states_at_300_K_per_cm3": 2.7e+19, "conduction_bottom_at": "Γ", "distance_to_the_next_conduction_band_eV": 0.23, "hole_mass_mₑ": 6.8, "hole_masses_by_direction_mₑ": {"along c": 3.2, "along b": 8.9, "normal to the bc plane": "over 50"}, "hole_density_of_states_mass_mₑ": 5.8, "effective_density_of_valence_states_at_300_K_per_cm3": 3.5e+20, "valence_top_at": "zone-boundary point k = (1, 0, 0)", "distance_to_the_next_valence_band_eV": 0.0}, "structure": {"cell": {"a": 20.719, "b": 7.129, "c": 8.594, "beta": 95.05}, "sites": [["Ba", "4e", 0, 0.0537, 0.25], ["Ba", "8f", 0.0851, 0.3838, 0.607], ["Ba", "8f", 0.1998, 0.1127, 0.3065], ["B", "8f", 0.0943, 0.1828, 0.994], ["B", "8f", 0.1882, 0.3685, 0.9155], ["O", "8f", 0.0417, 0.2681, 0.9186], ["O", "8f", 0.0958, -0.0008, 0.54], ["O", "8f", 0.1503, 0.2983, 0.0346], ["O", "8f", 0.187, 0.2637, 0.7833], ["O", "8f", 0.2204, 0.469, 0.4414], ["F", "8f", 0.0805, 0.3235, 0.3033]], "relaxed_in": "r²SCAN", "starting_structure": "a measured one from the Crystallography Open Database"}, "ground_state": {"method": "r²SCAN", "program": "dft", "energy_above_hull_meV_per_atom": 0, "magnetic_order": "none"}, "notes_on_the_results": {"notes": ["Holes, whose edge lies at the zone-boundary point k = (1, 0, 0): 3.17 mₑ along c, 8.95 along b and 70 normal to the bc plane, with a harmonic mean of 6.80. Their density-of-states mass, with all bands and valleys, is 5.79 mₑ. At the edge's own wavevector, the next band lies 0.22 eV lower. Among the states within 0.1 eV of the edge, that vertical distance falls to zero."]}, "run_times": {"this_property": ["r²SCAN single point with band energies, 5 runs (42 atoms, 16 k-points): from 15 s (bands at 31 k-points) to 1.8 min (bands at 320 k-points) on 16 vCPUs (AMD EPYC), summing to 5.9 min.", "BoltzTraP2, band interpolation and Boltzmann transport (42 atoms, 10 bands, 421 irreducible k-points): 4 s on 4 vCPUs (Intel Xeon).", "Together these used 95 vCPU-minutes."]}}